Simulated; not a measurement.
{"formula": "MgRh3Sn2", "space_group": "Cmmm", "property": "relaxed structure and formation energy", "method": {"name": "r²SCAN", "program": "dft", "known_error": "On alloys and other crystals with few anions or none in our tests, it missed measured formation enthalpies by 0.05 eV per atom and volumes by 1.5% on average. Its competing phases and elements may have used any of our builds. Put on one zero, their energies agreed within 0.13 meV per atom in nine of ten, but about one magnetic run in fifty ended in another state."}, "notes": ["A learned potential took the relaxation's first steps, and DFT finished it. No distortion of lower symmetry was looked for, except any that an order of spins or orbitals brings, so the crystal may be unstable against one.", "The values with spin–orbit coupling rest on a further run, with no atom moved. All the others leave it out.", "The hull is built from a list of measured and predicted phases of these elements, in the same method. Most of those were relaxed by a learned potential and then loosely by DFT, which in a few left the potential's cell as it was.", "In our tests the cohesive energies of 22 transition metals missed by 0.4 eV per atom on average, and a compound carries its elements' errors in proportion.", "The states at the Fermi level are averaged over about 0.1 eV.", "A label such as Rh1 counts that element's sites, in the structure's order.", "The formation energy is relative to hcp Mg, fcc Rh and grey Sn.", "Our list of phases has no other structure of this formula, so none was compared.", "r²SCAN puts grey tin, the reference for Sn, about 0.1 eV per atom too far below white tin, the metal (against the real difference in Mehl et al., arXiv:2010.07168). So a metal's formation energy can be about 0.1 eV too high for each Sn atom, as our fit to measured intermetallics also finds, with a wide scatter. That changes its energy above the hull only where elemental Sn is a competing phase."], "structure": {"cell": {"a": 4.301, "b": 12.975, "c": 3.454}, "sites": [["Mg", "2a", 0, 0, 0], ["Rh", "2c", 0.5, 0, 0.5], ["Rh", "4j", 0, 0.1722, 0.5], ["Sn", "4i", 0, 0.3403, 0]], "relaxed_in": "r²SCAN", "before_relaxation": {"source": "a calculated one from the Alexandria database", "space_group": "Cmmm", "cell": {"a": 4.352, "b": 13.1, "c": 3.476}, "sites": [["Mg", "2a", 0, 0, 0], ["Rh", "2c", 0.5, 0, 0.5], ["Rh", "4j", 0, 0.1717, 0.5], ["Sn", "4i", 0, 0.3403, 0]]}}, "values": {"formation_energy_eV_per_atom": -0.54, "energy_above_hull_meV_per_atom": 68, "cohesive_energy_eV_per_atom": 4.63, "band_gap_eV": 0.0, "states_at_fermi_level_per_eV_per_atom": 0.3, "unenhanced_sommerfeld_coefficient_mJ_per_K2_per_mol_of_atoms": 0.71, "density_g_per_cm3": 9.83, "volume_Å3_per_atom": 16.06, "magnetic_order": "none", "formation_energy_with_spin_orbit_eV_per_atom": -0.535, "band_gap_with_spin_orbit_eV": 0.0, "states_at_fermi_level_with_spin_orbit_per_eV_per_atom": 0.3, "dimensions_of_bonding": 3, "is_polar": false, "nearest_neighbours_Å": {"Rh–Sn": 2.7, "Mg–Rh": 2.76}, "neighbours": {"Mg": "8 Rh (4 at 2.76 and 4 at 2.82 Å) and 4 Sn at 2.99 Å [distorted cuboctahedron]", "Rh1": "4 Sn at 2.70 Å, 4 Mg at 2.76 Å and 4 Rh at 3.10 Å", "Rh2": "6 Sn (4 at 2.76 and 2 at 2.78 Å), 2 Mg at 2.82 Å and 4 Rh (2 at 2.95 and 2 at 3.10 Å)", "Sn": "8 Rh (2 at 2.70, 4 at 2.76 and 2 at 2.78 Å), 2 Mg at 2.99 Å and 2 Sn at 3.18 Å"}, "shortest_distances_of_other_pairs_Å": {"Mg–Mg": 3.45}, "lowest_mixture_of_other_formulas": [{"formula": "MgRh2Sn", "space_group": "Fm-3m", "share_of_atoms": 0.667, "formation_energy_eV_per_atom": -0.668, "structure_is_from": "the Materials Project"}, {"formula": "RhSn", "space_group": "Pnma", "share_of_atoms": 0.333, "formation_energy_eV_per_atom": -0.488, "structure_is_by_analogy": true}], "energy_above_that_mixture_meV_per_atom": 68}, "notes_on_the_results": {"notes": ["The RhSn in the mixture lies 27 meV per atom below a measured form, which is in space group P2_13 (COD 1538742).", "No lower state came from starting with parallel spins."]}, "run_times": {"relaxation_and_ground_state": ["The learned potential PET-MAD, first guess at the structure, which DFT may not use (6 atoms): 13 s on 4 vCPUs (Intel Xeon).", "r²SCAN single point, 5 runs (6 atoms): from 8 s (336 k-points, light settings) to 12 s (864 k-points) on 4 vCPUs (AMD EPYC), summing to 51 s.", "r²SCAN relaxation (6 atoms, 384 k-points, 5 steps): 12 s on 4 vCPUs (AMD EPYC).", "r²SCAN single point with band energies (6 atoms, 432 k-points, bands at 358 k-points): 5 s on 16 vCPUs (AMD EPYC).", "r²SCAN single point with density of states (6 atoms, 288 k-points, 2,304-point k-mesh for the density of states): 16 s on 4 vCPUs (AMD EPYC).", "r²SCAN+SOC single point with density of states (6 atoms, 288 k-points, 2,304-point k-mesh for the density of states): 25 s on 16 vCPUs (AMD EPYC).", "Together these used 14 vCPU-minutes."]}}